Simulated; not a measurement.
{"formula": "Sc6Ni5Sn", "space_group": "Cmmm", "property": "Bader charges", "method": {"name": "r²SCAN, with Bader's analysis of the density", "program": "our DFT code", "known_error": "In our tests on over 100 crystals, our DFT code's and VASP's mean charges of an element differed by 0.01 e in the median, and by about 0.3 e at most, in perchlorates, where our DFT code's match a calculation with all the electrons."}, "notes": ["Sites are numbered by element in the order of the structure's list, and are given only where an element's atoms differ by 0.05 e or more.", "A Bader charge is not an oxidation state: in a salt it's usually smaller, and in an alloy it also counts how the atoms share the space.", "Our own script averages the atoms' charges, and gives any maximum of the density on a bond between two like atoms of a non-metal or metalloid to those atoms.", "Electrons between the atoms, as in an electride, count as an atom's unless the density has a maximum there.", "The values leave out spin–orbit coupling."], "values": {"mean_charges_e": {"Sc": 1.48, "Ni": -1.49, "Sn": -1.39}, "charges_of_unlike_sites_e": {"Ni1": -1.42, "Ni2": -1.62, "Ni3": -1.41}, "mean_basin_volumes_Å3": {"Sc": 11.2, "Ni": 21.3, "Sn": 27.4}}, "structure": {"cell": {"a": 4.558, "b": 13.664, "c": 6.46}, "sites": [["Sc", "4k", 0, 0, 0.2289], ["Sc", "8n", 0, 0.3248, 0.2422], ["Ni", "2b", 0.5, 0, 0], ["Ni", "4i", 0, 0.1641, 0], ["Ni", "4j", 0, 0.1579, 0.5], ["Sn", "2c", 0.5, 0, 0.5]], "relaxed_in": "r²SCAN", "starting_structure": "a calculated one from the Alexandria database"}, "ground_state": {"method": "r²SCAN", "program": "our DFT code", "energy_above_hull_meV_per_atom": 79, "magnetic_order": "none"}, "run_times": {"this_property": ["Our DFT code, r²SCAN single point with Bader charges (12 atoms, 432 k-points): 96 s on 4 vCPUs (Intel Xeon)."]}}